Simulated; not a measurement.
{"formula": "AmOAt", "space_group": "P4/nmm", "property": "magnetic ground state among collinear orders", "method": {"name": "r²SCAN+rVV10", "program": "dft", "known_error": "On compounds of Ce, Yb and the actinides in our tests, it told rightly whether a magnet has a net moment or is an antiferromagnet in 29 of 41, and gave moments to 30 of 43 that have no magnetic order."}, "notes": ["The moments are spins alone, and a site's is that within a sphere whose radius is about 0.4 of its atom's shortest bond.", "The values with spin–orbit coupling rest on a further run, with no atom moved and the spins started along c. All the others leave it out.", "The polarisation is averaged over about 0.1 eV.", "Nearly all the compounds of Am and At from which the hull is built are copies of like elements' compounds, so a missing competing phase is likelier than usual.", "Spin–orbit coupling, left out unless a result names it, is strong in At. In our r²SCAN tests it raised four astatides' formation energies by 0.2 eV per At atom, lowered KAtF₄'s by as much, and narrowed the astatides' gaps by up to 0.9 eV.", "A partly filled 5f shell has several states in r²SCAN, and a calculation can end in one that is up to 0.1 eV per atom above the lowest, with another gap and another ranking of the magnetic orders. In our tests, r²SCAN's volumes for metals with moments on americium ran from 4 to 15% too large. In our tests against measurement, r²SCAN bound trivalent americium too weakly, by about 0.8 eV for each Am atom, and tetravalent by 0.4. So it can make americium divalent where it really isn't.", "The moments on americium are the spins alone, without the orbital moment. In trivalent americium, the usual kind, the orbital moment cancels the spin, so americium may really have no moment.", "Without a U, r²SCAN+rVV10 can turn an insulating oxide or halide with moments into a metal.", "r²SCAN+rVV10 can give a metal moments that are too large, or that the real one lacks, and can choose the wrong order."], "caution": "Some of these results are doubtful; see the notes after them.", "values": {"magnetic_order": "ferromagnetic", "kind_of_order_is_decided_in_this_method": false, "net_moment_μB_per_formula_unit": 6.0, "magnetisation_T": 0.9, "site_moments_μB": {"Am": 5.44, "O": -0.08, "At": -0.03}, "spin_polarisation_at_fermi_level_percent": 100, "whole_band_gap_of_the_insulating_spin_eV": 3.01, "with_spin_orbit": {"sizes_of_spin_moments_μB": {"Am": 5.28}, "net_spin_moment_μB_per_formula_unit": 5.87}, "without_it_on_the_same_k_points": {"sizes_of_spin_moments_μB": {"Am": 5.44}, "net_spin_moment_μB_per_formula_unit": 6.0}, "list_of_orders": [{"order": "parallel spins", "energy_meV_per_magnetic_atom": 0}, {"order": "spins opposed in none of the Am–Am pairs at 3.68 Å, none at 4.03 Å and all at 7.78 Å", "energy_meV_per_magnetic_atom": 1.0}, {"order": "spins opposed in 1/4 of the Am–Am pairs at 3.68 Å, 1/4 at 4.03 Å and 3/4 at 7.78 Å", "energy_meV_per_magnetic_atom": 12.8}, {"order": "spins opposed in all of the Am–Am pairs at 3.68 Å, none at 4.03 Å and none at 7.78 Å", "energy_meV_per_magnetic_atom": 18.9}]}, "structure": {"origin_choice": 2, "cell": {"a": 4.032, "c": 9.568}, "sites": [["Am", "2c", 0.25, 0.25, 0.122], ["O", "2a", 0.75, 0.25, 0], ["At", "2c", 0.25, 0.25, 0.6695]], "relaxed_in": "r²SCAN+rVV10", "starting_structure": "a guess, made by putting other elements into another crystal's structure, with its cell estimated from like compounds, by learned potentials and a fit to DFT's volumes"}, "ground_state": {"method": "r²SCAN+rVV10", "program": "dft", "energy_above_hull_meV_per_atom": 0}, "notes_on_the_results": {"notes": ["By their coarse meshes of k-points, the list's energies can be several meV off.", "The magnetic order is undecided, since the lowest states are too close to rank with confidence. One of them has opposed spins and no net moment, and the values are for another.", "This is the lowest state found from eight collinear starts. The list's distances and energies, per Am, are from rougher runs with fewer k-points, on the structure relaxed from parallel spins. With the full k-points, and relaxed only where that promised a gain, the best other state lies 1.0 meV per Am higher. The list leaves out further states, from +19.2 up.", "It is a half-metal, with its gap in the minority spin. DFT can miss strong correlation in the 5f bands of americium, so the real states at the Fermi level may be quite different.", "Spin–orbit coupling takes the ground state's density of states at the Fermi level from 0.34 to 0.81 per eV per atom. So large a change may come from a sharp peak, and is then unreliable."]}}